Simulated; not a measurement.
{"formula": "V2AsN", "space_group": "P6_3/mmc", "property": "electric field gradients and quadrupole couplings", "method": {"name": "r²SCAN", "program": "dft", "known_error": "In our tests on 74 crystals, none a known magnet or with a U, 83 quadrupole couplings lay typically 10% from the measured ones, but small ones can be far off, and in four salts with nearly degenerate d orbitals Fe's Mössbauer splittings were mostly 1.6 to 3 times too large."}, "notes": ["The gradients are for atoms at rest. Vzz is the tensor's principal value of largest size. A coupling is the size of eQVzz/h, for the isotope's tabulated quadrupole moment Q (Stone, IAEA, INDC(NDS)-0833, 2021).", "The gradients are those of the magnetic state, whose order, uneven filling of the orbitals or slight distortion can give a site a gradient or an asymmetry that the structure's symmetry forbids. Where it makes a site's atoms differ, the largest is given. An NQR line leaves out the hyperfine field of that order, which would split it.", "The remaining notes are on the crystal's structure and ground state.", "r²SCAN can give a metal moments that are too large, or that the real one lacks, and can choose the wrong order."], "caution": "Some of these results are doubtful; see the notes after them.", "structure": {"cell": {"a": 3.108, "c": 11.43}, "sites": [["V", "4f", "1/3", "2/3", 0.5877], ["As", "2c", "1/3", "2/3", 0.25], ["N", "2a", 0, 0, 0]], "relaxed_in": "r²SCAN", "starting_structure": "a calculated one from the Open Quantum Materials Database"}, "values": {"sites": {"V": {"Vzz_1e21_V_per_m2": -0.82, "asymmetry": 0.0, "isotope": "51V", "quadrupole_coupling_size_MHz": 1.03, "highest_NQR_line_MHz": 0.22}, "As": {"Vzz_1e21_V_per_m2": -12.6, "asymmetry": 0.0, "Vzz_axis": "along c", "isotope": "75As", "quadrupole_coupling_size_MHz": 94.5, "highest_NQR_line_MHz": 47.3}, "N": {"Vzz_1e21_V_per_m2": -0.01}}}, "ground_state": {"method": "r²SCAN", "program": "dft", "energy_above_hull_meV_per_atom": 145, "magnetic_order": "antiferromagnetic"}, "notes_on_the_results": {"notes": ["By Löwdin's projections, As's p orbital along the axis of Vzz holds 1.40 electrons, and the two across it 1.18 each on average. These counts move charge from anions to cations, so they compare only between sites with like neighbours, and to about 0.03 electron. In our tests such counts followed large changes of a gradient, but not always those of about 10%.", "At V and N, a coarser mesh of k-points may change the gradient by up to a quarter, or by 0.04 × 10²¹ V/m² where it is small.", "At N the asymmetry comes out as 0.00, and 14N's coupling and highest NQR line as 0.0047 and 0.0035 MHz. Only Vzz is given as a value, and it shows only that the gradient is near zero, since in a metal so small a one may be mostly the k-mesh's noise."]}, "run_times": {"this_property": ["r²SCAN single point with electric field gradients, 2 runs (8 atoms, spin-polarised): 30 s (2,400 k-points) and 1.9 min (4,732 k-points) on 16 vCPUs.", "r²SCAN single point (8 atoms, 1,280 k-points, spin-polarised): 69 s on 4 vCPUs (AMD EPYC).", "Together these used 44 vCPU-minutes."]}}